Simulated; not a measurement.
{"formula": "Tb2Ti2O5S2", "space_group": "I4/mmm", "property": "point defect", "of": {"defect": "Mg on Tb's site"}, "method": {"name": "r²SCAN supercell at one k-point, searched from several starting structures in PBEsol, relaxed in VASP, given its energies by single points in our DFT code, corrected for its size, and set against HSE06's band edges", "program": "VASP 6.6.1 for the supercells' structures, with our DFT code for their energies, our DFT code for the band edges and the permittivity, and pydefect 0.10.1 for the correction", "known_error": "Twenty-four acceptors' levels were 0.26 eV from measured ones on average, and mostly too deep, and localised holes were up to 0.8 eV too deep; formation energies were 0.5 eV off for Schottky and Frenkel pairs, nearly all in halides, and a like calculation of neutral oxygen vacancies was 0.8 eV off. All those tests but the oxygen vacancies' had VASP's energies for the supercells, and not our DFT code's. The cells weren't relaxed again in our DFT code, which would usually change the energies only slightly."}, "notes": ["Charges from +1 to −1 were calculated, in a supercell of 99 atoms whose images lie 11.3 Å apart. There, at one mean-value k-point, away from Γ, VASP relaxed eleven defect structures with PBEsol, and then, with r²SCAN, the best at each charge that the defect held. A relaxation stops, often at its first step in the second functional, once it is predicted to gain under 4 meV more in the first or 8 meV in the second, and that gain is counted. One that runs out of steps may have up to 50 meV left. The size correction (after Kumagai and Oba) uses a static permittivity of 24 to 42 by axis.", "Aligned by the mean electrostatic potential, HSE06's valence-band top lies 0.34 eV below r²SCAN's, and its conduction-band bottom 0.47 eV above r²SCAN's, whose gap is 1.08 eV with the supercell's settings. The 4f electrons of Tb are held in the core, so any band edge, level or trapping that they would bring is left out. Unless it is said below, a deep level stays put while those edges move, so its depth changes by that edge's shift.", "The competing phases have Tb only as trivalent, so a real phase with another valence could raise the defect's least cost.", "A real Tb ion may take a hole itself, and turn tetravalent, so a state or level that has holes on other atoms may not be real.", "O₂ is taken as no richer than at 1000 K and 1 bar, and all else is at 0 K.", "Only the nearest neighbours are listed, so longer bonds may be left out.", "The remaining notes are on the crystal's structure and ground state.", "Tb is calculated as trivalent, with its 4f electrons held in the core, so their moment and levels are left out. Its PAW file is pslibrary's, regenerated with an added f projector that was set by agreement with VASP.", "Tb's filled 4f level can really lie above the anions' bands, and narrow the gap greatly."], "caution": "Some of these results are doubtful; see the notes after them.", "structure": {"cell": {"a": 3.778, "c": 22.951}, "sites": [["Tb", "4e", 0, 0, 0.3339], ["Ti", "4e", 0, 0, 0.0783], ["O", "2a", 0, 0, 0], ["O", "8g", 0, 0.5, 0.099], ["S", "4e", 0, 0, 0.2046]], "relaxed_in": "r²SCAN", "starting_structure": "a measured one from the Crystallography Open Database"}, "values": {"host_band_gap_eV": 1.89, "stable_charges": [0, -1], "further_charges_may_be_stable": true, "transition_levels": [{"charges": "0/-1", "above_valence_band_eV": 0.18, "below_conduction_band_eV": 1.72}], "formation_energy_with_fermi_level_at_valence_band_top_eV": {"0": 2.07, "-1": 2.24}, "formation_energy_with_fermi_level_in_mid_gap_eV": 1.3, "growth_for_these_energies": {"favours_the_defect": "most", "chemical_potentials_from_elements_at_0_K_eV": {"Mg": -3.35, "Tb": -6.22}, "in_equilibrium_with": ["elemental S", "solid MgS from the Materials Project", "solid TiS₃ from the Materials Project", "solid MgTiO₃ from the Materials Project"]}, "unpaired_electrons_outside_4f_shells": {"0": 1, "-1": 0}}, "ground_state": {"method": "r²SCAN", "program": "our DFT code", "energy_above_hull_meV_per_atom": 0, "magnetic_order_without_4f_moments": "none"}, "notes_on_the_results": {"notes": ["The formation energies and levels are from single points in our DFT code with r²SCAN, at the same k-point, on the structures that VASP relaxed: the perfect cell's and the defect's at charges of +1 and −1, and also as the trapped hole distorts it. The elements' energies are our DFT code's too, as the chemical potentials are. The structures, the spins, the orbitals that decide which states count and the relaxation that follows a capture are VASP's. So are r²SCAN's own gap and band edges above. Our DFT code holds the 4f electrons of Tb in the core too, with an f projector that was set by agreement with VASP.", "At the level (0/−1) the hole is localised on a single S (one with 1 Mg, 4 Tb and 1 Ti neighbours), though it is at the point of spreading. Its energy is taken from the orbital that it empties, in the distorted cell with that orbital filled, since r²SCAN would spread it out, and moves with the valence-band top from r²SCAN to HSE06. In our tests holes that spread this far over their neighbours came out 0.2 to 0.3 eV too deep in a cell of the usual size. So this acceptor may really be shallow. It isn't known whether the defect can turn positive, since no starting structure put a second hole into the first one's distortion.", "At a charge of −1, it has 5 S at 2.48 to 2.58 Å and 4 O at 2.99 Å, where Tb had 4 O at 2.44 Å and 5 S at 2.81 to 2.97 Å, and lies 0.6 Å off the site. At a charge of 0 the defect has the localised hole. 40% of its orbital is on one S, with 8% on another S nearby. The first S's bond to Mg, of 2.48 Å, lengthens by 0.92 Å, its 4 bonds to Tb, of 2.80 Å, lengthen by between 0.00 and 0.04 Å, and its bond to Ti, of 2.81 Å, lengthens by 0.15 Å.", "The following capture's numbers are only for information, and aren't settled, since the carrier is loosely trapped, and in GaN such a one's emission came out 0.8 eV too low. At a charge of 0 the defect can capture an electron from the conduction-band bottom, which frees 1.72 eV. The atoms then move, by 5.4 amu^½ Å in mass-weighted distance, and give 0.49 eV to phonons, so the emission peaks at 1.23 eV. Of that relaxation, 0.22 eV is the correction for the cell's size, mostly for the ions' polarisation beyond it. The motion and its forces are only those within the cell. By the forces that set off that motion, the phonons' mean energy is 48 meV, and so the Huang–Rhys factor is 10. That makes the band 0.36 eV wide at half its height in the cold, and 0.42 eV at 300 K. The two states' parabolas cross 0.76 eV up, which is the classical barrier to capture without light. Any error in HSE06's gap passes into these energies.", "With the Fermi level at the valence-band top, the formation energy is 4.59 eV at a charge of +1. By these runs that charge is never stable, and in a larger cell the defect may not keep it.", "The remaining notes are on the crystal's structure and ground state.", "At its size, the gap in r²SCAN is typically 20 to 40% too narrow, by our tests, and can be under half the real one."]}, "run_times": {"this_property": ["Our DFT code, r²SCAN single point (11 atoms, 72 k-points): 11 s on 4 vCPUs (AMD EPYC).", "Our DFT code, HSE06 single point with band energies (11 atoms, 147 k-points, bands at 1 k-point): 84 s on 16 vCPUs (AMD EPYC).", "Our DFT code, r²SCAN single point with band energies (11 atoms, 144 k-points, bands at 4 k-points): 11 s on 4 vCPUs (AMD EPYC).", "Our DFT code, r²SCAN DFPT Γ-point phonons, permittivity and Born charges with their ground state (11 atoms, 128 k-points, 512-point k-mesh for the field's response in a reduced basis, 1,536-point k-mesh for the sum of the electric susceptibility): 8.1 min on 16 vCPUs (AMD EPYC).", "pydefect, finite-size charge corrections, 20 runs: 2 to 5 s each on 4 vCPUs (AMD EPYC), summing to 58 s.", "Our DFT code, r²SCAN single point, 4 runs (99 atoms, 1 k-point): from 28 s (charged cell) to 32 s on 16 vCPUs (Intel Xeon), summing to 2.0 min.", "Our DFT code, r²SCAN single point with band energies (11 atoms, 144 k-points, bands at 19 k-points): 16 s on 16 vCPUs (Intel Xeon).", "Its runs, timed or not, include those on the perfect crystal, and any on an element, but not those behind its hull of competing phases."]}}